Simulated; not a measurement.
{"formula": "NiCuIn3", "space_group": "Imma", "property": "plasma frequency and Fermi velocity", "method": {"name": "r²SCAN", "program": "The DFT code and BoltzTraP2 26.3.1", "known_error": "In our tests on 28 metals, its plasma frequencies missed the measured ones by 13% in the median and were mostly too high, most of all in the magnets Fe and FeSn, at 1.7 and 2.6 times the measured."}, "notes": ["BoltzTraP2 interpolated the bands from 13269 irreducible k-points. The sums over the Fermi surface are at 300 K, without spin–orbit coupling. The plasma frequency is Drude's, unscreened. All electrons are taken to have one mean free path λ, which isn't calculated. Correlations that make electrons heavier are left out."], "values": {"plasma_frequency_eV": 4.96, "rms_fermi_velocity_1e5_m_per_s": 7.67, "resistivity_times_mean_free_path_1e-16_ohm_m2": 16.1, "lowest_plasma_frequency_eV": 3.84, "highest_plasma_frequency_eV": 5.96, "resistivity_times_mean_free_path_along_best_axis_1e-16_ohm_m2": 11.2, "resistivity_times_mean_free_path_along_worst_axis_1e-16_ohm_m2": 25.9}, "structure": {"cell": {"a": 4.402, "b": 12.704, "c": 13.139}, "sites": [["Ni", "4e", 0, 0.25, 0.0004], ["Ni", "4e", 0, 0.25, 0.3503], ["Cu", "8h", 0, 0.002, 0.6766], ["In", "8h", 0, 0.1213, 0.5052], ["In", "8h", 0, 0.1311, 0.1645], ["In", "8h", 0, 0.1332, 0.8365]], "relaxed_in": "r²SCAN", "starting_structure": "a calculated one from the Alexandria database"}, "ground_state": {"method": "r²SCAN", "program": "dft", "energy_above_hull_meV_per_atom": 60, "magnetic_order": "none"}, "notes_on_the_results": {"notes": ["The plasma frequency is 5.96 eV along a, 4.86 along b and 3.84 along c, with a root mean square of 4.96. On their own k-mesh, these sums have 0.29 states per eV and atom at the Fermi level.", "The resistivity times λ is 11.2 × 10⁻¹⁶ Ω m² along a, 16.9 along b and 25.9 along c, with a harmonic mean of 16.1."]}, "run_times": {"this_property": ["r²SCAN single point with band energies, 38 runs (20 atoms, 135 k-points): from 26 s (bands at 44 k-points) to 3.5 min (bands at 737 k-points) on 16 vCPUs (Intel Xeon), summing to 78 min.", "BoltzTraP2, band interpolation and Boltzmann transport, 5 runs (20 atoms, 10 bands): from 4 s (44 irreducible k-points) to 18 s (1,701 irreducible k-points) on 4 vCPUs (Intel Xeon), summing to 41 s.", "BoltzTraP2, band interpolation and Boltzmann transport, 2 runs (20 atoms, 10 bands): 74 s (5,040 irreducible k-points) and 10 min (13,269 irreducible k-points) on 32 vCPUs.", "Together these used 27 vCPU-hours."]}}